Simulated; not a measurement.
{"formula": "Sc2IrZn16", "space_group": "R3m", "property": "Bader charges", "method": {"name": "r²SCAN, with Bader's analysis of the density", "program": "our DFT code", "known_error": "In our tests on over 100 crystals, our DFT code's and VASP's mean charges of an element differed by 0.01 e in the median, and by about 0.3 e at most, in perchlorates, where our DFT code's match a calculation with all the electrons."}, "notes": ["Sites are numbered by element in the order of the structure's list, and are given only where an element's atoms differ by 0.05 e or more.", "A Bader charge is not an oxidation state: in a salt it's usually smaller, and in an alloy it also counts how the atoms share the space.", "Our own script averages the atoms' charges, and gives any maximum of the density on a bond between two like atoms of a non-metal or metalloid to those atoms.", "Electrons between the atoms, as in an electride, count as an atom's unless the density has a maximum there.", "The values leave out spin–orbit coupling."], "values": {"mean_charges_e": {"Sc": 1.55, "Ir": -1.26, "Zn": -0.12}, "charges_of_unlike_sites_e": {"Zn1": 0.03, "Zn2": -0.1, "Zn3": -0.06, "Zn4": -0.21, "Zn5": -0.13}, "mean_basin_volumes_Å3": {"Sc": 12.7, "Ir": 21.1, "Zn": 14.8}}, "structure": {"cell": {"a": 8.739, "c": 12.823}, "sites": [["Sc", "3a", 0, 0, 0], ["Sc", "3a", 0, 0, 0.344], ["Ir", "3a", 0, 0, 0.5617], ["Zn", "3a", 0, 0, 0.766], ["Zn", "9b", 0.1651, 0.8349, 0.1444], ["Zn", "9b", 0.1662, 0.8338, 0.4963], ["Zn", "9b", 0.1754, 0.8246, 0.8474], ["Zn", "18c", 0.041, 0.3734, 0.3281]], "relaxed_in": "r²SCAN", "starting_structure": "a calculated one from the Alexandria database"}, "ground_state": {"method": "r²SCAN", "program": "our DFT code", "energy_above_hull_meV_per_atom": 42, "magnetic_order": "none"}, "run_times": {"this_property": ["Our DFT code, r²SCAN single point with Bader charges (19 atoms, 400 k-points): 31 s on 16 vCPUs (Intel Xeon)."]}}